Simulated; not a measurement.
{"material": "amorphous SiO₂/largely crystalline HfO₂ with an oxide layer of 50% C and 50% Dy", "family": "dipole layers between amorphous silica and largely crystalline hafnia", "design": {"dopant": "Dy", "codopant": "C", "share": 50}, "added_cations_1e14_per_cm2": {"C": 3.63, "Dy": 3.63}, "method": "Learned potentials made this structure. NEP89 quenched the two films, and PET-MAD relaxed them, and then, with every mass set to 25 u, melted the middle of the stack at 5000 K, held it at 3200 K for 4.5 ps, cooled it to 1400 K in 9 ps and then to 100 K, and relaxed it. r²SCAN in our DFT code at 500 eV (PAW, Γ point, dipole correction) then relaxed it for up to 12 steps, towards 0.12 eV/Å. Atoms tagged 0 stayed where the potentials put them, and those tagged 2 moved as one body. The undoped stacks' and crystalline oxides' values were calculated beforehand in our DFT code, with the same PAW files. A threshold shift is the vacuum step of a blank, which is the same stack with a layer of HfO₂, less this stack's. The learned potential is poor for open 4f shells, so it melted Y in place of Dy, and only the DFT relaxation tells the two apart. There Dy is trivalent, with its 4f electrons held in the core, so their levels are left out of the gap. In trials with C alone, no chain of bonds joined the silica to the hafnia in 12 of 16 cells. The shift of such a cell is that of two separate faces with the oxide between them, and not of a bonded gate stack. About half of the carbon was free CO₂.", "check_against_measurements": "This method missed its check: for six elements, differences between mean shifts were 0.32 V off, where 0.25 was allowed and predicting no change gives 0.44. That supports a large change's direction, and not its size. The other quantities are unchecked. No measured shift was compared for C. Measured with Dy alone, in other stacks: about −0.25 V from a 1 nm cap, of which an unknown share reached the interface (Van Elshocht et al., Journal of Vacuum Science and Technology B 27, 209, 2009).", "limits": "There is no silicon channel, gate metal or fixed charge, and the layer was put at the interface by hand. The potentials have no explicit long-range electrostatics. PET-MAD's energies favour large dipoles more than r²SCAN's do, so it probably exaggerates differences between layers. The slab's free faces can set its gap. The melt's height is fixed by an assumed volume for each oxide, which the added thickness mostly repeats.", "note": "This is one small glass. Its step scatters from glass to glass by 0.6 to 1.2 V, depending on the layer, so only the mean of many is a prediction. A state's shares are as our DFT code divides it among the atoms, and another division would give other shares.", "caution": "Some of these results are doubtful; see the notes after them.", "zero_of_the_shifts": "The blank only adds HfO₂ to HfO₂, which should shift nothing, yet its vacuum step lies 0.26 ± 0.05 V from that of the stack with no layer, for an unknown cause. So the zero of these shifts is unsure by about that much, and those from the blank were mostly more negative than the measured ones.", "threshold_shift_of_all_cells_V": {"mean": -0.302, "standard_error": 0.087, "cells": 124, "mean_from_the_stack_with_no_layer": -0.033}, "r2SCAN": {"vacuum_step_hafnia_less_silica_eV": -2.451, "slab_gap_eV": 3.837, "highest_filled_state_shares": {"O": 0.96, "Si": 0.03, "Hf": 0.0, "C": 0.0, "Dy": 0.01}, "lowest_empty_state_shares": {"O": 0.39, "Si": 0.0, "Hf": 0.61, "C": 0.0, "Dy": 0.0}, "threshold_shift_V": 1.717, "largest_force_left_eV_per_angstrom": 2.324, "dopants": {"C": {"effective_coordination_number": 2.94, "oxygen_bond_angstrom": 1.282, "share_of_its_oxygens_on_Si": 0.17, "share_of_its_oxygens_on_Hf": 0.5}, "Dy": {"effective_coordination_number": 5.3, "oxygen_bond_angstrom": 2.231, "share_of_its_oxygens_on_Si": 0.5, "share_of_its_oxygens_on_Hf": 0.3}}, "Si_O_Si_bridges": 42, "oxygens_on_one_Si": 12, "O_O_bonds": 0}, "structure_from_the_learned_potentials": {"cell_angstrom": [10.5, 10.5, 30.0], "elements": "O O Si O O O O O O O Si O O O Si Si O O Si Si O O Si Si O O Si O Si Si O Si Si Si Si Si O Si Si O Si O Si O O O O O Si O O O O O O Si O O O O O O O Si O O Si O O O O O O Hf Hf Hf O O O Hf O O O O O Hf O O O Hf Hf Hf O O O Hf O O O O O Hf O O O O O O O Hf O O O O Hf O Hf O O Hf Hf O O O Hf O O O O O Hf O Hf Hf Hf Hf O Hf O O O Hf O Hf C O O O O O Dy O O Dy C O O O C O C O Dy Dy O O", "tags": "1010001011010010111101101000001110001111111110101111000010000010000101112211222121112211111212222121121221212212111112122111222222211112111222211111111111111111111111", "positions_angstrom": [[8.627, 8.9, 10.188], [10.096, 2.97, 6.268], [1.374, 9.77, 11.575], [10.276, 7.886, 8.392], [8.275, 9.634, 7.748], [0.673, 5.413, 7.51], [8.42, 5.001, 10.511], [6.567, 9.819, 5.603], [1.085, 6.348, 9.972], [2.04, 0.513, 12.452], [7.968, 6.648, 6.617], [4.432, 1.396, 13.352], [10.433, 0.871, 7.813], [6.603, 4.826, 8.61], [0.546, 9.19, 17.372], [10.237, 1.318, 6.258], [6.672, 5.84, 13.08], [8.669, 2.462, 10.987], [8.024, 2.104, 12.452], [1.573, 5.062, 10.834], [8.426, 7.992, 5.762], [3.426, 2.394, 11.26], [6.268, 7.108, 12.165], [3.906, 7.888, 8.168], [5.879, 10.202, 14.399], [9.047, 0.356, 5.634], [1.273, 0.52, 8.644], [5.052, 3.951, 6.788], [8.095, 9.594, 6.136], [8.754, 8.41, 8.7], [5.954, 4.247, 11.143], [4.006, 8.511, 11.278], [3.066, 2.806, 9.753], [2.573, 0.771, 6.104], [4.541, 2.48, 7.239], [5.128, 10.182, 6.269], [2.441, 8.579, 11.624], [3.02, 1.816, 12.678], [5.504, 0.298, 12.874], [0.955, 7.608, 16.946], [6.853, 5.214, 10.16], [4.761, 9.873, 11.803], [6.07, 4.357, 12.789], [2.662, 4.358, 9.814], [2.108, 5.371, 12.292], [2.347, 10.496, 7.54], [7.274, 3.306, 13.188], [4.578, 6.407, 8.019], [9.407, 3.755, 10.276], [4.725, 4.179, 13.61], [6.559, 6.741, 10.592], [0.319, 4.002, 11.003], [7.896, 7.128, 8.187], [5.435, 1.147, 6.95], [3.135, 2.264, 6.443], [9.962, 4.317, 7.231], [6.879, 0.881, 12.182], [4.354, 2.448, 8.845], [2.32, 7.533, 7.929], [6.473, 6.124, 6.26], [8.878, 5.3, 6.507], [1.109, 0.936, 5.423], [4.155, 8.441, 9.674], [0.96, 6.769, 8.404], [9.624, 3.639, 8.678], [4.681, 8.892, 7.154], [5.628, 5.337, 7.411], [1.81, 1.94, 9.222], [3.78, 10.468, 5.345], [0.141, 9.502, 12.554], [2.102, 2.618, 13.712], [1.07, 10.131, 10.003], [5.733, 5.681, 22.645], [6.988, 2.179, 24.226], [3.181, 0.612, 19.25], [6.106, 2.032, 20.516], [8.456, 5.683, 22.831], [5.733, 2.18, 22.644], [5.696, 0.43, 24.601], [3.394, 7.297, 19.321], [5.694, 7.436, 24.6], [4.479, 0.547, 20.981], [7.806, 8.562, 15.415], [9.779, 7.473, 20.911], [0.441, 3.932, 24.593], [9.572, 7.431, 23.119], [0.874, 2.164, 16.042], [4.889, 1.928, 18.801], [7.703, 3.961, 17.15], [5.761, 9.274, 20.582], [0.49, 9.332, 20.43], [6.99, 9.178, 24.226], [9.832, 0.412, 20.989], [3.208, 2.182, 22.84], [5.736, 9.176, 22.643], [9.57, 3.931, 23.118], [0.442, 0.431, 24.593], [5.145, 3.906, 16.926], [8.458, 9.18, 22.832], [4.692, 3.969, 20.855], [9.877, 8.875, 18.546], [4.32, 7.434, 23.131], [3.125, 7.215, 17.237], [8.137, 7.43, 24.649], [2.882, 3.932, 24.653], [7.381, 5.573, 19.073], [5.694, 3.934, 24.601], [4.911, 5.842, 18.767], [8.135, 3.931, 24.645], [1.732, 9.18, 24.226], [10.127, 3.97, 20.97], [0.44, 7.431, 24.593], [7.058, 7.777, 20.216], [6.298, 6.869, 15.724], [5.966, 5.498, 20.586], [5.483, 0.37, 16.513], [6.317, 2.314, 17.214], [0.484, 5.675, 22.637], [9.876, 5.664, 18.977], [1.734, 5.679, 24.225], [6.989, 5.681, 24.226], [7.281, 3.791, 20.751], [6.987, 0.253, 20.566], [1.844, 0.262, 20.725], [9.571, 0.432, 23.12], [3.205, 9.184, 22.84], [2.881, 0.432, 24.655], [3.206, 5.683, 22.839], [0.48, 2.179, 22.638], [8.137, 0.43, 24.648], [4.322, 0.432, 23.132], [1.768, 7.694, 20.43], [8.635, 7.293, 19.124], [0.651, 5.816, 20.509], [0.562, 2.056, 20.527], [4.322, 3.934, 23.129], [2.375, 2.474, 19.822], [8.66, 3.771, 19.14], [4.593, 7.267, 20.995], [0.482, 9.177, 22.638], [8.454, 2.18, 22.832], [1.734, 2.181, 24.225], [2.88, 7.432, 24.654], [6.381, 5.489, 17.259], [1.907, 2.568, 16.627], [10.114, 2.475, 18.878], [2.668, 1.795, 17.352], [4.26, 9.207, 19.152], [0.281, 9.963, 16.029], [7.401, 2.14, 18.844], [8.54, 9.63, 12.087], [2.306, 5.454, 19.483], [4.638, 7.315, 12.145], [2.763, 4.706, 14.172], [7.323, 7.649, 16.015], [9.146, 1.273, 13.26], [7.822, 7.216, 17.223], [1.637, 9.78, 18.446], [6.102, 0.503, 15.415], [2.285, 3.814, 16.526], [2.094, 7.101, 16.488], [2.114, 6.522, 15.394], [0.484, 0.825, 14.338], [3.504, 3.846, 18.562], [6.997, 8.412, 12.669], [6.946, 1.466, 15.332]]}, "structure_after_r2SCAN": {"cell_angstrom": [10.5, 10.5, 30.0], "elements": "O O Si O O O O O O O Si O O O Si Si O O Si Si O O Si Si O O Si O Si Si O Si Si Si Si Si O Si Si O Si O Si O O O O O Si O O O O O O Si O O O O O O O Si O O Si O O O O O O Hf Hf Hf O O O Hf O O O O O Hf O O O Hf Hf Hf O O O Hf O O O O O Hf O O O O O O O Hf O O O O Hf O Hf O O Hf Hf O O O Hf O O O O O Hf O Hf Hf Hf Hf O Hf O O O Hf O Hf C O O O O O Dy O O Dy C O O O C O C O Dy Dy O O", "tags": "1010001011010010111101101000001110001111111110101111000010000010000101112211222121112211111212222121121221212212111112122111222222211112111222211111111111111111111111", "positions_angstrom": [[8.628, 8.844, 10.229], [10.096, 2.97, 6.268], [1.381, 9.71, 11.488], [10.276, 7.886, 8.392], [8.275, 9.634, 7.748], [0.673, 5.413, 7.51], [8.405, 4.996, 10.529], [6.567, 9.819, 5.603], [1.044, 6.301, 9.962], [2.144, 0.455, 12.273], [7.968, 6.648, 6.617], [4.602, 1.124, 13.307], [10.433, 0.871, 7.813], [6.603, 4.826, 8.61], [0.996, 9.329, 16.992], [10.237, 1.318, 6.258], [6.643, 5.848, 13.006], [8.605, 2.406, 10.848], [7.988, 1.986, 12.298], [1.52, 5.006, 10.81], [8.426, 7.992, 5.762], [3.609, 2.383, 11.261], [6.14, 7.119, 12.122], [3.906, 7.888, 8.168], [6.114, 10.166, 14.469], [9.047, 0.356, 5.634], [1.273, 0.52, 8.644], [5.052, 3.951, 6.788], [8.095, 9.594, 6.136], [8.754, 8.41, 8.7], [5.909, 4.295, 11.066], [3.892, 8.397, 11.243], [3.098, 2.77, 9.789], [2.573, 0.771, 6.104], [4.541, 2.48, 7.239], [5.128, 10.182, 6.269], [2.327, 8.426, 11.558], [3.245, 1.639, 12.615], [5.636, -0.072, 12.825], [1.272, 7.732, 16.577], [6.857, 5.254, 10.134], [4.603, 9.757, 11.773], [6.103, 4.325, 12.686], [2.632, 4.305, 9.829], [2.067, 5.325, 12.26], [2.347, 10.496, 7.54], [7.299, 3.25, 13.008], [4.578, 6.407, 8.019], [9.368, 3.732, 10.258], [4.814, 4.064, 13.57], [6.565, 6.786, 10.583], [0.268, 3.951, 11.02], [7.896, 7.128, 8.187], [5.435, 1.147, 6.95], [3.135, 2.264, 6.443], [9.962, 4.317, 7.231], [6.917, 0.692, 12.082], [4.354, 2.448, 8.845], [2.32, 7.533, 7.929], [6.473, 6.124, 6.26], [8.878, 5.3, 6.507], [1.109, 0.936, 5.423], [4.137, 8.413, 9.664], [0.96, 6.769, 8.404], [9.624, 3.639, 8.678], [4.681, 8.892, 7.154], [5.628, 5.337, 7.411], [1.833, 1.884, 9.318], [3.78, 10.468, 5.345], [0.186, 9.55, 12.527], [2.317, 2.459, 13.643], [1.049, 10.051, 9.935], [5.991, 6.193, 22.164], [7.246, 2.691, 23.746], [3.472, 1.056, 18.722], [6.324, 2.568, 20.03], [8.714, 6.195, 22.351], [5.992, 2.692, 22.164], [5.954, 0.942, 24.121], [3.553, 7.954, 18.845], [5.952, 7.948, 24.12], [4.74, 1.069, 20.512], [8.606, 8.607, 14.581], [10.0, 7.938, 20.438], [0.699, 4.444, 24.112], [9.83, 7.943, 22.639], [0.866, 2.336, 15.791], [5.064, 2.5, 18.33], [7.838, 4.502, 16.635], [6.075, 9.807, 20.115], [0.769, 9.751, 20.01], [7.248, 9.69, 23.746], [10.106, 0.871, 20.526], [3.466, 2.694, 22.36], [5.995, 9.688, 22.162], [9.829, 4.443, 22.638], [0.7, 0.943, 24.113], [5.283, 4.482, 16.506], [8.716, 9.692, 22.352], [4.914, 4.522, 20.37], [10.268, 9.261, 18.118], [4.578, 7.946, 22.65], [3.495, 7.623, 16.712], [8.396, 7.941, 24.169], [3.141, 4.443, 24.172], [7.571, 6.118, 18.527], [5.953, 4.446, 24.121], [5.116, 6.44, 18.324], [8.394, 4.443, 24.164], [1.991, 9.692, 23.746], [10.377, 4.469, 20.5], [0.699, 7.943, 24.113], [7.334, 8.276, 19.769], [6.731, 7.394, 15.212], [6.179, 6.086, 20.08], [5.589, 0.752, 16.388], [6.437, 2.825, 16.733], [0.742, 6.187, 22.156], [10.066, 6.148, 18.508], [1.992, 6.191, 23.744], [7.248, 6.193, 23.745], [7.503, 4.332, 20.222], [7.257, 0.821, 20.105], [2.073, 0.748, 20.109], [9.829, 0.944, 22.64], [3.464, 9.696, 22.36], [3.14, 0.944, 24.175], [3.465, 6.195, 22.358], [0.739, 2.691, 22.158], [8.395, 0.942, 24.167], [4.58, 0.944, 22.651], [2.031, 8.139, 20.177], [8.869, 7.775, 18.62], [0.867, 6.31, 20.042], [0.789, 2.538, 20.027], [4.581, 4.446, 22.649], [2.592, 2.982, 19.325], [8.851, 4.281, 18.606], [4.819, 7.814, 20.516], [0.741, 9.688, 22.158], [8.712, 2.692, 22.352], [1.993, 2.693, 23.744], [3.138, 7.943, 24.173], [6.538, 6.037, 16.755], [1.913, 2.63, 16.375], [10.279, 2.963, 18.419], [2.606, 1.723, 16.996], [4.648, 9.74, 18.676], [0.764, 10.116, 15.673], [7.566, 2.66, 18.31], [8.566, 9.459, 12.223], [2.488, 6.061, 18.952], [4.507, 7.163, 12.085], [2.83, 4.598, 14.038], [7.861, 8.038, 15.421], [9.149, 1.208, 13.1], [8.169, 7.898, 16.698], [2.174, 9.714, 18.09], [6.262, 0.664, 15.309], [2.393, 3.839, 16.349], [2.436, 7.284, 16.1], [2.438, 6.539, 15.121], [0.602, 0.932, 14.025], [3.725, 4.439, 18.215], [6.618, 8.584, 12.592], [7.115, 1.597, 15.098]]}, "notes_on_the_results": {"known_limit": "Where our DFT code holds a lanthanide's 4f shell in the core, it uses pslibrary's PAW files with an added f projector. That projector was set by agreement with VASP, so a repeat in VASP isn't wholly independent. "}, "run_times": ["melt and quench of 2 cells with the learned potential PET-MAD, 64 runs (166 atoms): 3,417 to 6,874 s each on 4 vCPUs (AMD EPYC, Intel Xeon).", "r²SCAN relaxation in our DFT code, 124 runs (166 atoms): 164 to 922 s each on 16 vCPUs (AMD EPYC, Intel Xeon).", "HSE06 single point in our DFT code, 4 runs (166 atoms): 474 to 797 s each on 16 vCPUs (AMD EPYC, Intel Xeon)."]}